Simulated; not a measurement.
{"formula": "W3MoTe6Se2", "space_group": "P-6m2", "property": "phonon spectrum", "method": {"name": "harmonic phonons by finite displacements in r²SCAN+rVV10", "program": "The DFT code for the forces and phonopy 4.13 for the interpolation, with our own scripts for the force constants and sums", "known_error": "In our tests of r²SCAN on insulators without moments, the highest optical frequency at Γ, without any longitudinal shift, was typically 1.3% from the measured one (91 crystals) and the entropy at 298 K 1.2% (62), with nine in ten within about 6 and 4%, but one soft polar mode was 30% too low."}, "notes": ["The force constants are from frozen waves at 4 distinct wavevectors, on a superlattice that is at least 6 Å across.", "The sums over the modes are given whether or not the crystal survives to each temperature, and leave out anharmonicity and thermal expansion.", "An instability between the calculated wavevectors could be missed, as could a weak one to a uniform strain.", "The Debye temperature is that of a Debye spectrum with the same mean frequency, and can lie far from the usual one, which rests on the sound waves.", "The dispersion's lines are in the reciprocal axes of the conventional cell, and run from Γ up to the wave that doubles the primitive cell. A point with * is interpolated, which is least sure for the lowest branches, and can make a real mode imaginary. On a superlattice under 10 Å across, a low mode with * can be off by half or more, as one was in our test of HfVGe. Without the LO–TO splitting, its longitudinal modes may be too low at ζ = 0, and any interpolated point is less sure.", "The values leave out spin–orbit coupling.", "The remaining notes are on the crystal's structure and ground state.", "With spin–orbit coupling a gap in r²SCAN+rVV10 is usually too narrow, so it needn't be nearer the real one than the gap without."], "caution": "Some of these results are doubtful; see the notes after them.", "structure": {"cell": {"a": 3.478, "c": 27.865}, "sites": [["W", "1a", 0, 0, 0], ["W", "2h", "1/3", "2/3", 0.2572], ["Mo", "1b", 0, 0, 0.5], ["Te", "2g", 0, 0, 0.1918], ["Te", "2g", 0, 0, 0.3227], ["Te", "2h", "1/3", "2/3", 0.0654], ["Se", "2h", "1/3", "2/3", 0.4424]], "relaxed_in": "r²SCAN+rVV10", "starting_structure": "a calculated one from the Alexandria database"}, "values": {"has_imaginary_modes": null, "highest_frequency_cm-1": 334, "optical_frequencies_at_gamma_cm-1": [15, 15, 17, 17, 23, 23, 23, 26, 37, 124, 124, 124, 124, 125, 125, 159, 159, 181, 183, 184, 201, 201, 201, 201, 201, 201, 240, 247, 249, 250, 264, 264, 334], "frequencies_at_zone_boundary_cm-1": {"A": [8, 8, 9, 9, 13, 14, 20, 20, 22, 22, 30, 36, 124, 124, 124, 124, 125, 125, 159, 159, 181, 183, 184, 201, 201, 201, 201, 201, 201, 240, 248, 249, 250, 264, 264, 334], "M": [75, 76, 77, 77, 78, 80, 100, 105, 108, 109, 119, 141, 142, 143, 160, 160, 163, 164, 167, 178, 179, 179, 185, 199, 199, 199, 199, 211, 211, 212, 219, 219, 219, 253, 264, 266], "L": [75, 76, 77, 77, 78, 80, 100, 105, 107, 110, 119, 141, 142, 143, 159, 161, 162, 164, 167, 178, 179, 179, 185, 199, 199, 199, 199, 211, 211, 212, 219, 219, 219, 253, 264, 266]}, "dispersion_cm-1": {"(ζ, 0, 0)": {"ζ = 0": [0, 0, 0, 15, 15, 17, 17, 23, 23, 23, 26, 37, 124, 124, 124, 124, 125, 125, 159, 159, 181, 183, 184, 201, 201, 201, 201, 201, 201, 240, 247, 249, 249, 264, 264, 334], "ζ = 1/4*": [52, 54, 56, 66, 66, 67, 70, 70, 72, 74, 74, 109, 133, 134, 134, 151, 152, 153, 163, 166, 167, 167, 176, 200, 200, 200, 212, 213, 213, 216, 232, 233, 234, 259, 271, 303], "ζ = 1/2": [75, 76, 77, 77, 78, 80, 100, 105, 108, 109, 119, 141, 142, 143, 160, 160, 163, 164, 167, 178, 179, 179, 185, 199, 199, 199, 199, 211, 211, 212, 219, 219, 219, 253, 264, 266]}, "(ζ, ζ, 0)": {"ζ = 0": [0, 0, 0, 15, 15, 17, 17, 23, 23, 23, 26, 37, 124, 124, 124, 124, 125, 125, 159, 159, 181, 183, 184, 201, 201, 201, 201, 201, 201, 240, 247, 249, 249, 264, 264, 334], "ζ = 1/3*": [77, 77, 77, 105, 106, 106, 109, 110, 110, 124, 149, 154, 154, 154, 155, 160, 161, 161, 164, 164, 164, 178, 180, 183, 199, 199, 200, 214, 214, 215, 215, 215, 215, 245, 254, 268], "ζ = 1/2": [75, 76, 77, 77, 78, 80, 100, 105, 108, 109, 119, 141, 142, 143, 160, 160, 163, 164, 167, 178, 179, 179, 185, 199, 199, 199, 199, 211, 211, 212, 219, 219, 219, 253, 264, 266]}, "(0, 0, ζ)": {"ζ = 0": [0, 0, 0, 15, 15, 17, 17, 23, 23, 23, 26, 37, 124, 124, 124, 124, 125, 125, 159, 159, 181, 183, 184, 201, 201, 201, 201, 201, 201, 240, 247, 249, 249, 264, 264, 334], "ζ = 1/4*": [4, 4, 7, 12, 12, 19, 19, 19, 23, 23, 28, 37, 124, 124, 124, 124, 125, 125, 159, 159, 181, 183, 184, 201, 201, 201, 201, 201, 201, 240, 248, 249, 249, 264, 264, 334], "ζ = 1/2": [8, 8, 9, 9, 13, 14, 20, 20, 22, 22, 30, 36, 124, 124, 124, 124, 125, 125, 159, 159, 181, 183, 184, 201, 201, 201, 201, 201, 201, 240, 248, 249, 250, 264, 264, 334]}}, "density_of_states": {"bin_width_cm-1": 20, "percent_of_modes": [0, 2, 4, 12, 8, 6, 5, 12, 14, 9, 15, 5, 4, 4, 1, 0, 0]}, "mean_frequency_cm-1": 157, "mean_frequency_by_element_cm-1": {"W": 149, "Mo": 208, "Te": 147, "Se": 175}, "debye_temperature_of_the_mean_frequency_K": 302, "widest_gap_cm-1": 0, "zero_point_energy_meV_per_atom": 29.3, "vibrational_free_energy_meV_per_atom": {"50 K": 29, "100 K": 24, "200 K": 4, "298 K": -27, "600 K": -167, "1000 K": -411}, "vibrational_entropy_J_per_K_mol_atoms": {"50 K": 4.0, "100 K": 12.4, "200 K": 26.0, "298 K": 35.2, "600 K": 52.1, "1000 K": 64.7}, "isochoric_heat_capacity_J_per_K_mol_atoms": {"50 K": 7.7, "100 K": 16.4, "200 K": 22.2, "298 K": 23.6, "600 K": 24.6, "1000 K": 24.8}, "isochoric_specific_heat_at_298_K_J_per_g_K": 0.18, "mean_on_site_force_constant_N_per_m": {"W": 294, "Mo": 283, "Te": 183, "Se": 161}, "rms_displacement_along_one_axis_at_298_K_Å": null, "rms_displacement_along_one_axis_at_0_K_Å": null, "rms_displacement_by_axis_at_298_K_Å": null}, "ground_state": {"method": "r²SCAN+rVV10", "program": "dft", "energy_above_hull_meV_per_atom": 59, "magnetic_order": "none"}, "notes_on_the_results": {"notes": ["No Born charges could be had, so the LO–TO splitting is left out near Γ, and the top of each band of modes may be too low. So may the highest frequency, and any gap between the bands may be too wide or not be real.", "The zone's boundary is listed only where a wave doubles the cell. The softest mode there has 58% of its kinetic energy on Te and 42% on W, and moves the atoms mostly perpendicular to c.", "The spectrum has no gap wider than 6 cm⁻¹.", "A mode at Γ or on the zone's boundary is too soft, beside the calculation's noise, to be sure of its frequency or that it's real, so the displacements are unsettled and may be far off, and the sums at 50 to 200 K are less sure than the rest.", "The remaining notes are on the crystal's structure and ground state.", "In r²SCAN+rVV10, a gap as narrow as this crystal's is often half the real one, or less."]}, "run_times": {"this_property": ["r²SCAN+rVV10 single point (12 atoms, 288 k-points): 46 s on 4 vCPUs (Intel Xeon).", "r²SCAN+rVV10 single point, 44 runs: from 39 s (12 atoms, 288 k-points) to 3.5 min (24 atoms, 144 k-points) on 16 vCPUs (Intel Xeon), summing to 82 min.", "phonopy, phonon spectrum and thermal properties from given force constants (12 atoms): 2 s on 4 vCPUs (AMD EPYC).", "phonopy, phonon density of states from given force constants (12 atoms): 2 s on 4 vCPUs (AMD EPYC).", "phonopy, phonon dispersion from given force constants (12 atoms): 1 s on 4 vCPUs (AMD EPYC).", "Together these used 22 vCPU-hours."]}}